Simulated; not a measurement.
{"formula": "Ba2Rh6SnAs", "space_group": "R-3", "property": "Mössbauer parameters", "of": {"nucleus": "119Sn"}, "method": {"name": "r²SCAN", "program": "dft", "known_error": "In our tests its isomer shifts missed 27 measured ones by 0.12 mm/s on average, and its splittings were typically a quarter off, and too large for tin(II)."}, "notes": ["The parameters are for atoms at rest. Velocities are for the γ ray of 23.87 keV. The splitting has the sign of eQVzz, for the excited level's tabulated quadrupole moment Q of −132 mb (Stone, IAEA, INDC(NDS)-0833, 2021).", "The isomer shift is against CaSnO₃ or SnO₂, from the density at the nucleus by a straight line that is fitted to the measured shifts of 27 sites. How well it ranks similar crystals hasn't been tested.", "Spin–orbit coupling is left out, which can move the gradients at and beside Sn. In our tests it moved some heavy elements' by next to nothing, and Bi's in Bi₂Se₃ by over half."], "structure": {"cell": {"a": 6.602, "c": 16.715}, "sites": [["Ba", "6c", 0, 0, 0.3055], ["Rh", "18f", 0.0503, 0.253, 0.1337], ["Sn", "3a", 0, 0, 0], ["As", "3b", 0, 0, 0.5]], "relaxed_in": "r²SCAN", "starting_structure": "a calculated one from the Alexandria database"}, "values": {"sites": {"Sn": {"isomer_shift_mm_per_s": 1.62, "quadrupole_splitting_mm_per_s": 1.52, "Vzz_1e21_V_per_m2": -18.3, "asymmetry": 0, "Vzz_axis": "along c"}}}, "ground_state": {"method": "r²SCAN", "program": "dft", "energy_above_hull_meV_per_atom": 71, "magnetic_order": "none"}, "notes_on_the_results": {"notes": ["By Löwdin's projections, Sn's valence shell holds 1.33 s and 2.70 p electrons, of which the p orbital along the axis of Vzz holds 0.99 electrons, and the two across it 0.86 each on average. These counts move charge from anions to cations, so they compare only between sites with like neighbours, and to about 0.03 electron. In our tests an imbalance of under 0.2 electron followed the gradient poorly. In a few test crystals an s electron was worth about +3.6 mm/s of shift, and a p electron −0.4."]}, "run_times": {"this_property": ["r²SCAN single point with electric field gradients, 2 runs (10 atoms): 23 s (10×10×10 k-mesh) and 69 s (2,000 k-points) on 16 vCPUs (Intel Xeon).", "r²SCAN single point (10 atoms, 8×8×8 k-mesh): 11 s on 16 vCPUs (AMD EPYC).", "Together these used 27 vCPU-minutes."]}}